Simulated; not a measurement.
{"formula": "SrTe3O8", "space_group": "C2/c", "property": "spin–orbit splittings at the band edges", "method": {"name": "r²SCAN with spin–orbit coupling", "program": "dft", "known_error": "In our tests on 11 semiconductors with no atom heavier than tellurium, r²SCAN's split-off energies were typically 5% under the measured ones (in Carrier and Wei, arXiv:cond-mat/0403409), while its gaps are usually too narrow, and its spin splittings have had only one test against measurement (Sakano et al., arXiv:1205.3005)."}, "notes": ["The bands, and so the gap, were made self-consistent with spin–orbit coupling, with no atom moved.", "The crystal has an inversion, which with time reversal keeps every level twofold, so no band's spins are split.", "Coordinates of k are in the reciprocal axes of the conventional cell.", "The remaining notes are on the crystal's structure and ground state.", "The gap in r²SCAN is typically 20 to 30% too narrow, by our tests."], "structure": {"cell": {"a": 12.897, "b": 5.966, "c": 10.019, "beta": 115.41}, "sites": [["Sr", "4e", 0, 0.4393, 0.25], ["Te", "4a", 0, 0, 0], ["Te", "8f", 0.2117, 0.0932, 0.857], ["O", "8f", 0.0826, 0.2078, 0.6623], ["O", "8f", 0.0938, 0.2336, 0.1112], ["O", "8f", 0.1043, 0.078, 0.4062], ["O", "8f", 0.1891, 0.3905, 0.9098]], "relaxed_in": "r²SCAN", "starting_structure": "a guess, made by putting other elements into another crystal's structure, and relaxing or resizing it with learned potentials"}, "values": {"r²SCAN_gap_without_the_coupling_eV": 3.07, "r²SCAN_gap_with_the_coupling_eV": 3.03, "valence_top_at": "near k = (0.96, 0, −0.29)", "conduction_bottom_at": "zone-boundary point k = (1, 0, 0)", "valence_spin_splitting_meV": 0, "valence_spin_splitting_coefficient_α_eV_Å": 0, "conduction_spin_splitting_meV": 0, "conduction_spin_splitting_coefficient_α_eV_Å": 0}, "ground_state": {"method": "r²SCAN", "program": "dft", "energy_above_hull_meV_per_atom": 0, "magnetic_order": "none"}, "notes_on_the_results": {"notes": ["Without the coupling, neither edge is a threefold level that lies clear of the other bands, so no split-off energy is given."]}, "run_times": {"this_property": ["r²SCAN+SOC single point with band energies (24 atoms, 30 k-points, with a search for the band edges over many further k-points): 27 s on 16 vCPUs (AMD EPYC)."]}}